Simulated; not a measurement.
{"formula": "Bi3Mn2O7", "space_group": "Cm", "property": "relaxed structure and formation energy", "method": {"name": "r²SCAN+U (U = 1.7 eV on Mn)", "program": "dft", "known_error": "On oxides and halides with a U in our tests, it missed measured formation enthalpies by 0.03 eV per atom and volumes by 1% on average. Its competing phases and elements may have used any of our builds. Put on one zero, their energies agreed within 0.13 meV per atom in nine of ten, but about one magnetic run in fifty ended in another state."}, "notes": ["A learned potential took the relaxation's first steps, and DFT finished it. No distortion of lower symmetry was looked for, except any that an order of spins or orbitals brings, so the crystal may be unstable against one.", "The values with spin–orbit coupling rest on a further run, with no atom moved and the spins started along c. All the others leave it out. In our tests on four compounds of Pb, formation energies lay 0.12 eV per atom below measured enthalpies on average without the coupling, and 0.03 below with it.", "The hull is built from a list of measured and predicted phases of these elements, in the same method. Most of those were relaxed by a learned potential and then loosely by DFT, which in a few left the potential's cell as it was.", "The energies of the metals with a U, and of O₂, F₂ and Cl₂, each have a shift that is fitted to measured formation enthalpies.", "A label such as Bi1 counts that element's sites, in the structure's order.", "The formation energy is relative to rhombohedral Bi, Mn's fitted energy and O₂'s fitted energy.", "In our tests on oxides, the gap in r²SCAN with a U missed measured ones by 0.5 eV on average, and was about as often too wide as too narrow.", "r²SCAN+U can choose the wrong magnetic order, or give one to a crystal that really has none."], "caution": "Some of these results are doubtful; see the notes after them.", "values": {"formation_energy_eV_per_atom": -1.566, "energy_above_hull_meV_per_atom": 61, "band_gap_eV": 0.77, "gap_is_direct": false, "least_direct_gap_eV": 0.89, "density_g_per_cm3": 8.25, "volume_Å3_per_atom": 14.25, "magnetic_order": "antiferromagnetic", "kind_of_order_is_decided_in_this_method": true, "net_moment_μB_per_formula_unit": 0.0, "formation_energy_with_spin_orbit_eV_per_atom": -1.459, "band_gap_with_spin_orbit_eV": 0.69, "dimensions_of_bonding": 3, "is_polar": true, "nearest_neighbours_Å": {"Mn–O": 1.89, "Bi–O": 2.14}, "neighbours": {"Bi1": "6 O (4 at 2.21 to 2.33 and 2 at 2.69 Å)", "Bi2": "6 O (4 at 2.14 to 2.36 and 2 at 2.94 Å) [2 more O at 3.25 Å]", "Bi3": "5 O (4 at 2.23 to 2.28 and 1 at 2.76 Å) [1 more O at 2.94 Å]", "Bi4": "6 O (3 at 2.17 to 2.22 and 3 at 2.55 to 2.77 Å) [1 more O at 3.30 Å]", "Mn1": "6 O at 2.02 to 2.37 Å [MnO₆ octahedron, uneven bonds, angles 73 to 113°]", "Mn2": "6 O (5 at 1.89 to 2.20 and 1 at 2.48 Å)", "O1, O2 and O6": "2 Bi at 2.14 to 2.36 Å and 2 Mn at 2.00 to 2.20 Å", "O3": "2 Mn at 1.89 and 2.02 Å (152° apart) and 3 Bi (1 at 2.69, 1 at 2.77 and 1 at 2.94 Å)", "O4": "2 Mn at 1.95 and 2.13 Å and 2 Bi at 2.23 and 2.68 Å", "O5": "2 Mn at 1.99 and 2.37 Å and 2 Bi at 2.20 and 2.33 Å", "O7": "3 Bi (1 at 2.22, 1 at 2.25 and 1 at 2.55 Å) and 1 Mn at 2.48 Å", "O8": "3 Bi (1 at 2.17, 1 at 2.27 and 1 at 2.76 Å) and 1 Mn at 2.23 Å"}, "shortest_distances_of_other_pairs_Å": {"Bi–Mn": 3.17, "Bi–Bi": 3.39, "Mn–Mn": 3.79}, "lowest_mixture_of_other_formulas": [{"formula": "Bi2O3", "space_group": "P2_1/c", "share_of_atoms": 0.602, "formation_energy_eV_per_atom": -1.373, "structure_is_from": "the Materials Project"}, {"formula": "Mn3O4", "space_group": "I4_1/amd", "share_of_atoms": 0.389, "formation_energy_eV_per_atom": -2.061}, {"formula": "Bi", "share_of_atoms": 0.009}], "energy_above_that_mixture_meV_per_atom": 61}, "structure": {"cell": {"a": 5.565, "b": 21.711, "c": 5.661, "beta": 88.67}, "sites": [["Bi", "2a", 0, 0, 0], ["Bi", "2a", 0.4276, 0, 0.4891], ["Bi", "4b", 0.4421, 0.1817, 0.5949], ["Bi", "4b", 0.4886, 0.3192, 0.0051], ["Mn", "4b", 0.4529, 0.4041, 0.542], ["Mn", "4b", 0.4749, 0.0977, 0.0751], ["O", "2a", 0.3764, 0, 0.1153], ["O", "2a", 1.0434, 0, 0.5953], ["O", "4b", 0.2576, 0.4137, 0.2479], ["O", "4b", 0.1621, 0.3875, 0.7845], ["O", "4b", 0.1707, 0.0948, 0.8973], ["O", "4b", 0.2989, 0.1, 0.3864], ["O", "4b", 0.3755, 0.2058, -0.0231], ["O", "4b", 0.5374, 0.3062, 0.6272]], "relaxed_in": "r²SCAN+U (U = 1.7 eV on Mn)", "before_relaxation": {"source": "a calculated one from the Materials Project", "space_group": "Cm", "cell": {"a": 5.867, "b": 20.612, "c": 5.808, "beta": 90}, "sites": [["Bi", "2a", 0, 0, 0], ["Bi", "2a", 0.2937, 0, 0.4965], ["Bi", "4b", 0.3443, 0.1867, 0.6221], ["Bi", "4b", 0.3898, 0.3147, 0.1167], ["Mn", "4b", 0.3526, 0.396, 0.5864], ["Mn", "4b", 0.3927, 0.1072, 0.0948], ["O", "2a", 0.3741, 0, 0.1183], ["O", "2a", 0.9191, 0, 0.6166], ["O", "4b", 0.1015, 0.3694, 0.3357], ["O", "4b", 0.1228, 0.3723, 0.8601], ["O", "4b", 0.147, 0.093, 0.8626], ["O", "4b", 0.1542, 0.0929, 0.3451], ["O", "4b", 0.2657, 0.218, 0.0102], ["O", "4b", 0.4643, 0.288, 0.5189]]}}, "notes_on_the_results": {"notes": ["The crystal's relaxation moved far from the starting structure.", "Through its 5 to 6 O, each Bi shares faces with 0 to 2 Mn, edges with 1 to 3 Bi and 2 to 4 Mn, and corners with 2 to 6 Bi (Bi–O–Bi 104 to 169°) and 2 to 4 Mn. Through its 6 O, Mn1 shares a face with 1 Bi, edges with 3 Bi, and corners with 5 Bi and 5 Mn (Mn–O–Mn 143 to 154°). Through its 6 O, Mn2 shares a face with 1 Bi, edges with 4 Bi, and corners with 3 Bi and 5 Mn (Mn–O–Mn 143 to 154°).", "Another structure of this formula, one from the Materials Project in space group Cmc2_1, lies 30 meV per atom above the crystal.", "Occupations of the d shells' natural orbitals, out of 1 for each spin, with U = 1.7 eV on Mn: Mn1, majority 0.99 × 3, 0.98, 0.94 and minority 0.11, 0.09, 0.05, 0.04, 0.03; Mn2, majority 1.00 × 2, 0.99, 0.98, 0.55 and minority 0.23, 0.12, 0.09, 0.07, 0.05.", "The electrons with a U may settle in several states, and this is the lowest that a search found in this cell.", "The band gap is indirect, from the zone-boundary point k = (0, 1, 0.5) to the zone-boundary point k = (0.5, 0.5, 0.5). The least direct gap lies at the zone-boundary point k = (0.5, 0.5, 0.5). Here k is in the reciprocal axes of the conventional cell.", "Spin–orbit coupling changes the gap by at most a third, and on average narrows the direct gaps by under a third of the least one, so the bands are taken not to be inverted by it."]}, "run_times": {"relaxation_and_ground_state": ["The learned potential PET-OMat, first guess at the structure, which DFT may not use (24 atoms): 12 s on 4 vCPUs (AMD EPYC).", "r²SCAN+U single point, 32 runs (spin-polarised): from 12 s (24 atoms, 24 k-points, light settings) to 77 s (24 atoms, 135 k-points) on 16 vCPUs, summing to 19 min.", "r²SCAN+U search for the lowest filling of the orbitals, 2 runs (24 atoms, 10 k-points, spin-polarised, light settings): 29 to 78 s each on 4 vCPUs (AMD EPYC).", "r²SCAN+U relaxation, 5 runs (24 atoms, 60 k-points, spin-polarised): from 39 s (2 steps) to 2.8 min (20 steps) on 16 vCPUs (AMD EPYC), summing to 9.8 min.", "r²SCAN+U single point with band energies, 4 runs (24 atoms, spin-polarised): from 28 s (48 k-points, bands at 12 k-points) to 5.0 min (135 k-points, bands at 233 k-points) on 16 vCPUs, summing to 7.8 min.", "r²SCAN+U+SOC single point with band energies, 2 runs (24 atoms, 48 k-points): 95 s (bands at 12 k-points) and 2.3 min (with a search for the band edges over many further k-points) on 16 vCPUs (AMD EPYC).", "Together these used 11 vCPU-hours."]}}